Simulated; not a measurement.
{"formula": "EuAu2(SO4)4", "space_group": "C2/m", "property": "relaxed structure and formation energy", "method": {"name": "r²SCAN", "program": "dft", "known_error": "On oxides and halides in our tests, it missed measured formation enthalpies by 0.07 eV per atom and volumes by 1% on average. Its competing phases and elements may have used any of our builds. Put on one zero, their energies agreed within 0.13 meV per atom in nine of ten, but about one magnetic run in fifty ended in another state."}, "notes": ["A learned potential took the relaxation's first steps, and DFT finished it. No distortion of lower symmetry was looked for, except any that an order of spins or orbitals brings, so the crystal may be unstable against one.", "The values with spin–orbit coupling rest on a further run, with no atom moved and the spins started along c. All the others leave it out.", "The hull is built from a list of measured and predicted phases of these elements, in the same method. Most of those were relaxed by a learned potential and then loosely by DFT, which in a few left the potential's cell as it was.", "In our tests the cohesive energies of 22 transition metals missed by 0.4 eV per atom on average, and a compound carries its elements' errors in proportion.", "The states at the Fermi level are averaged over about 0.1 eV.", "A label such as Au1 counts that element's sites, in the structure's order.", "Our list of phases has no other structure of this formula, so none was compared.", "r²SCAN can make the volume of a compound of divalent Eu 5% too small. It also binds trivalent Eu too weakly, by about 0.6 eV for each Eu atom beyond its usual error, in our test against measurement.", "r²SCAN can choose the wrong magnetic order in a metal."], "caution": "Some of these results are doubtful; see the notes after them.", "values": {"formation_energy_eV_per_atom": -1.382, "energy_above_hull_meV_per_atom": 0, "cohesive_energy_eV_per_atom": 4.26, "band_gap_eV": 0.0, "states_at_fermi_level_per_eV_per_atom": 0.31, "unenhanced_sommerfeld_coefficient_mJ_per_K2_per_mol_of_atoms": 0.73, "density_g_per_cm3": 4.62, "volume_Å3_per_atom": 14.55, "magnetic_order": "ferromagnetic", "kind_of_order_is_decided_in_this_method": false, "net_moment_μB_per_formula_unit": 7.0, "formation_energy_with_spin_orbit_eV_per_atom": -1.385, "band_gap_with_spin_orbit_eV": 0.0, "states_at_fermi_level_with_spin_orbit_per_eV_per_atom": 0.53, "dimensions_of_bonding": 3, "is_polar": false, "nearest_neighbours_Å": {"S–O": 1.45, "Au–O": 2.0, "Eu–O": 2.48}, "neighbours": {"Eu": "8 O (4 at 2.48 and 4 at 2.50 Å) [EuO₈ cube]", "Au1": "4 O at 2.08 Å [AuO₄ square, angles 85 to 95°]", "Au2": "4 O at 2.00 Å [AuO₄ square, angles 85 to 95°]", "S": "4 O (2 at 1.45, 1 at 1.51 and 1 at 1.53 Å)", "O1 and O3": "1 S at 1.51 to 1.53 Å and 1 Au at 2.00 to 2.08 Å (S–O–Au 118 to 121°)", "O2 and O4": "1 S at 1.45 Å and 1 Eu at 2.48 to 2.50 Å"}, "lowest_mixture_of_other_formulas": [{"formula": "AuSO4", "space_group": "Pbca", "share_of_atoms": 0.522, "formation_energy_eV_per_atom": -0.924, "structure_is_from": "the Materials Project"}, {"formula": "Eu2(SO4)3", "space_group": "C2/c", "share_of_atoms": 0.37, "formation_energy_eV_per_atom": -2.111, "structure_is_by_analogy": true}, {"formula": "SO3", "space_group": "P2_1/c", "share_of_atoms": 0.087, "formation_energy_eV_per_atom": -1.117, "structure_is_from": "the Materials Project"}, {"formula": "O2", "space_group": "C2/m", "share_of_atoms": 0.022, "formation_energy_eV_per_atom": -0.028, "structure_is_from": "the Materials Project"}], "energy_above_that_mixture_meV_per_atom": -21}, "structure": {"cell": {"a": 9.102, "b": 8.991, "c": 8.703, "beta": 109.98}, "sites": [["Eu", "2a", 0, 0, 0], ["Au", "2c", 0, 0, 0.5], ["Au", "2d", 0, 0.5, 0.5], ["S", "8j", 0.1674, 0.2506, 0.7387], ["O", "8j", 0.022, 0.3493, 0.6755], ["O", "8j", 0.1411, 0.1603, 0.8647], ["O", "8j", 0.1753, 0.1563, 0.5987], ["O", "8j", 0.1923, 0.1592, 0.2083]], "relaxed_in": "r²SCAN", "before_relaxation": {"source": "a guess, made by putting other elements into another crystal's structure, and relaxing or resizing it with learned potentials", "space_group": "C2/m", "cell": {"a": 9.485, "b": 8.937, "c": 9.033, "beta": 112.18}, "sites": [["Eu", "2a", 0, 0, 0], ["Au", "2c", 0, 0, 0.5], ["Au", "2d", 0, 0.5, 0.5], ["S", "8j", 0.1483, 0.249, 0.7412], ["O", "8j", 0.0066, 0.3475, 0.6659], ["O", "8j", 0.1137, 0.1593, 0.8557], ["O", "8j", 0.164, 0.1524, 0.6096], ["O", "8j", 0.2145, 0.1632, 0.1982]]}}, "notes_on_the_results": {"notes": ["Through its 8 O, Eu shares corners with 8 S. Through its 4 O, each Au shares corners with 4 S. Through its 4 O, S shares corners with 2 Eu and 2 Au.", "The formation energy is relative to distorted bcc Eu (antiferromagnetic in r²SCAN), fcc Au, orthorhombic S₈ and O₂ molecules.", "Its Eu has a moment of about 6 μB, which marks it as trivalent, or nearly so. The real trivalent ion has no moment in its ground state, since its orbital moment, which is left out here, cancels its spin. r²SCAN also puts its one empty majority-spin 4f level at or just above the Fermi level, which closes any real gap or makes it far too narrow.", "The magnetic order is undecided, since the lowest states are too close to rank with confidence.", "Any gap is under 0.05 eV. Its Fermi level lies about 0.2 eV above a gap of about 0.4 eV, with 1 electron between them for every 23 atoms, and about 0.2 eV below a gap of about 0.3 eV, with 1 hole between them for every 23 atoms. r²SCAN puts europium's filled 4f states too high, which often closes a gap, and then makes its magnetic order unreliable. In that functional the crystal's electrons nearly fill whole bands, so the real one may well be a semiconductor.", "Spin–orbit coupling's change in the states at the Fermi level is so large that it may come from a sharp peak in the density of states, and is then unreliable."]}, "run_times": {"relaxation_and_ground_state": ["The learned potential PET-OMat, first guess at the structure, which DFT may not use (23 atoms): 16 s on 4 vCPUs (AMD EPYC).", "r²SCAN single point, 15 runs (spin-polarised): from 9 s (23 atoms, 64 k-points, light settings) to 2.2 min (46 atoms, 150 k-points) on 16 vCPUs, summing to 6.1 min.", "r²SCAN relaxation, 2 runs (23 atoms, spin-polarised): 18 s (147 k-points, 2 steps) and 75 s (128 k-points, 12 steps) on 16 vCPUs.", "r²SCAN single point with band energies, 2 runs (23 atoms, 300 k-points, spin-polarised): 34 s (bands at 36 k-points) and 56 s (bands at 212 k-points) on 16 vCPUs (AMD EPYC).", "r²SCAN single point with density of states (23 atoms, 75 k-points, 600-point k-mesh for the density of states, spin-polarised): 74 s on 16 vCPUs (AMD EPYC).", "r²SCAN+SOC single point with density of states (23 atoms, 75 k-points, 600-point k-mesh for the density of states): 9.5 min on 16 vCPUs (AMD EPYC).", "Together these used 5.3 vCPU-hours."]}}